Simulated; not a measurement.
{"formula": "La2Pd2Cu15", "space_group": "R-3m", "property": "electric field gradients and quadrupole couplings", "method": {"name": "r²SCAN", "program": "our DFT code", "known_error": "In our tests on 74 crystals, 83 quadrupole couplings of various elements lay typically 10% from the measured ones, and within 25% four times in five, though small ones can be far off."}, "notes": ["The gradients are for atoms at rest. Vzz is the tensor's principal value of largest size. A coupling is the size of eQVzz/h, for the isotope's tabulated quadrupole moment Q (Stone, IAEA, INDC(NDS)-0833, 2021). A site's number counts its element's sites in the structure's order.", "The gradient at Pd is what is left of large parts that cancel. In our repeats of gradients over 0.3 × 10²¹ V/m² that passed our other checks, our DFT code's and VASP's sizes differed by over a quarter at 3 of 36 sites of Pd and 12 of 55 of Pt."], "caution": "Some of these results are doubtful; see the notes after them.", "structure": {"cell": {"a": 8.697, "c": 12.461}, "sites": [["La", "6c", 0, 0, 0.3377], ["Pd", "6c", 0, 0, 0.105], ["Cu", "9d", 0.5, 0, 0.5], ["Cu", "18f", 0.2898, 0, 0], ["Cu", "18h", 0.1663, 0.8337, 0.4892]], "relaxed_in": "r²SCAN", "starting_structure": "a calculated one from the Alexandria database"}, "values": {"sites": {"La": {"Vzz_1e21_V_per_m2": 2.12, "asymmetry": 0.0, "isotope": "139La", "quadrupole_coupling_size_MHz": 10.6, "highest_NQR_line_MHz": 2.27}, "Pd": {"Vzz_1e21_V_per_m2": 8.18, "asymmetry": 0.0, "isotope": "105Pd", "quadrupole_coupling_size_MHz": 131, "highest_NQR_line_MHz": 39.2}, "Cu1": {"Vzz_1e21_V_per_m2": 4.29, "asymmetry": 0.21, "Vzz_axis": "at 53° to its shortest bond (to Cu)", "isotope": "63Cu", "quadrupole_coupling_size_MHz": 22.8, "highest_NQR_line_MHz": 11.5}, "Cu2": {"Vzz_1e21_V_per_m2": -3.49, "asymmetry": 0.71, "Vzz_axis": "at 27° to its shortest bond (to Cu)", "isotope": "63Cu", "quadrupole_coupling_size_MHz": 18.5, "highest_NQR_line_MHz": 10.0}, "Cu3": {"Vzz_1e21_V_per_m2": -3.59, "asymmetry": 0.87, "Vzz_axis": "at right angles to c", "isotope": "63Cu", "quadrupole_coupling_size_MHz": 19.1, "highest_NQR_line_MHz": 10.7}}}, "ground_state": {"method": "r²SCAN", "program": "our DFT code", "energy_above_hull_meV_per_atom": 38, "magnetic_order": "none"}, "notes_on_the_results": {"notes": ["By Löwdin's projections, Cu1's d orbitals hold 9.77 electrons, and dxy + dx²−y² − (dxz + dyz)/2 − dz² is +0.02, with z along the axis of Vzz; Cu2's d orbitals hold 9.77 electrons, and dxy + dx²−y² − (dxz + dyz)/2 − dz² is 0.00, with z along the axis of Vzz; Cu3's d orbitals hold 9.76 electrons, and dxy + dx²−y² − (dxz + dyz)/2 − dz² is 0.00, with z along the axis of Vzz. These counts move charge from anions to cations, so they compare only between sites with like neighbours, and to about 0.03 electron. A positive imbalance makes Vzz more positive, but uneven p orbitals, which aren't counted, often outweigh it.", "At La and Pd, a coarser mesh of k-points may change the gradient by up to a quarter, or by 0.04 × 10²¹ V/m² where it is small.", "Where the asymmetry is near 1, Vzz's sign and axis say little."]}, "run_times": {"this_property": ["Our DFT code, r²SCAN single point with electric field gradients, 2 runs (19 atoms): 27 s (400 k-points) and 43 s (864 k-points) on 16 vCPUs (Intel Xeon).", "Our DFT code, r²SCAN single point (19 atoms, 400 k-points): 31 s on 16 vCPUs (Intel Xeon).", "Together these used 27 vCPU-minutes."]}}